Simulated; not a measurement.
{"formula": "RaAm(PO4)2", "space_group": "C2/c", "property": "Bader charges", "method": {"name": "r²SCAN, with Bader's analysis of the density", "program": "our DFT code", "known_error": "In our tests on over 100 crystals, our DFT code's and VASP's mean charges of an element differed by 0.01 e in the median, and by about 0.3 e at most, in perchlorates, where our DFT code's match a calculation with all the electrons."}, "notes": ["A Bader charge is not an oxidation state: in a salt it's usually smaller, and in an alloy it also counts how the atoms share the space.", "Our own script averages the atoms' charges, and gives any maximum of the density on a bond between two like atoms of a non-metal or metalloid to those atoms.", "The values leave out spin–orbit coupling.", "The remaining notes are on the crystal's structure and ground state.", "Nearly all the compounds of Am and Ra from which the hull is built are copies of like elements' compounds, so a missing competing phase is likelier than usual.", "A partly filled 5f shell has several states in r²SCAN, and a calculation can end in one that is up to 0.1 eV per atom above the lowest, with another gap and another ranking of the magnetic orders. In our tests against measurement, r²SCAN bound trivalent americium too weakly, by about 0.8 eV for each Am atom, and tetravalent by 0.4. So it can make americium divalent where it really isn't.", "r²SCAN puts the filled 5f levels of americium too high and the empty ones too low, so the real gap may be much wider than r²SCAN's, as it was by 1.5 to 2 eV in our tests of three dioxides.", "r²SCAN can choose the wrong magnetic order, or give one to a crystal that really has none."], "caution": "The crystal's structure or ground state is in some doubt; see the notes after the results.", "values": {"mean_charges_e": {"Ra": 1.76, "Am": 2.51, "P": 3.87, "O": -1.5}, "mean_basin_volumes_Å3": {"Ra": 26.8, "Am": 15.2, "P": 2.7, "O": 14.1}}, "structure": {"cell": {"a": 13.124, "b": 5.345, "c": 9.363, "beta": 103.03}, "sites": [["Ra", "4c", 0.25, 0.25, 0], ["Am", "4e", 0, 0.1924, 0.25], ["P", "8f", 0.0871, 0.2572, 0.6129], ["O", "8f", 0.0285, 0.1908, 0.9104], ["O", "8f", 0.1133, 0.4896, 0.1901], ["O", "8f", 0.1216, 0.272, 0.4652], ["O", "8f", 0.1455, 0.0398, 0.7069]], "relaxed_in": "r²SCAN", "starting_structure": "a guess, made by putting other elements into another crystal's structure, with its cell estimated from like compounds, by learned potentials and a fit to DFT's volumes"}, "ground_state": {"method": "r²SCAN", "program": "our DFT code", "energy_above_hull_meV_per_atom": 0, "magnetic_order": "ferromagnetic", "kind_of_order_is_decided_in_this_method": false}, "notes_on_the_results": {"notes": ["The remaining notes are on the crystal's structure and ground state.", "The ground state's moments on americium are the spins alone, without the orbital moments that spin–orbit coupling brings. The real moments on americium, and their order, may be quite different, or they may vanish.", "The magnetic order is undecided, since the lowest states are too close to rank with confidence."]}, "run_times": {"this_property": ["Our DFT code, r²SCAN single point with Bader charges (24 atoms, 120 k-points, spin-polarised): 30 s on 16 vCPUs (AMD EPYC)."]}}